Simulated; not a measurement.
{"formula": "TlZnPdF6", "space_group": "Imma", "property": "Bader charges", "method": {"name": "r²SCAN, with Bader's analysis of the density", "program": "our DFT code", "known_error": "In our tests on over 100 crystals, our DFT code's and VASP's mean charges of an element differed by 0.01 e in the median, and by about 0.3 e at most, in perchlorates, where our DFT code's match a calculation with all the electrons."}, "notes": ["Sites are numbered by element in the order of the structure's list, and are given only where an element's atoms differ by 0.05 e or more.", "A Bader charge is not an oxidation state: in a salt it's usually smaller, and in an alloy it also counts how the atoms share the space.", "Our own script averages the atoms' charges, and gives any maximum of the density on a bond between two like atoms of a non-metal or metalloid to those atoms.", "The values leave out spin–orbit coupling.", "The remaining notes are on the crystal's structure and ground state.", "r²SCAN can choose the wrong magnetic order, or give one to a crystal that really has none."], "caution": "The crystal's structure or ground state is in some doubt; see the notes after the results.", "structure": {"cell": {"a": 7.154, "b": 7.859, "c": 10.248}, "sites": [["Tl", "4e", 0, 0.25, 0.5939], ["Zn", "4c", 0.25, 0.25, 0.25], ["Pd", "4a", 0, 0, 0], ["F", "4e", 0, 0.25, 0.3245], ["F", "4e", 0, 0.25, 0.9157], ["F", "16j", 0.2022, 0.0587, 0.1207]], "relaxed_in": "r²SCAN", "starting_structure": "a calculated one from the Alexandria database"}, "values": {"mean_charges_e": {"Tl": 0.93, "Zn": 1.55, "Pd": 1.61, "F": -0.68}, "charges_of_unlike_sites_e": {"F1": -0.76, "F2": -0.67, "F3": -0.66}, "mean_basin_volumes_Å3": {"Tl": 35.8, "Zn": 8.4, "Pd": 12.2, "F": 14.6}}, "ground_state": {"method": "r²SCAN", "program": "our DFT code", "energy_above_hull_meV_per_atom": 52, "magnetic_order": "antiferromagnetic"}, "notes_on_the_results": {"notes": ["The remaining notes are on the crystal's structure and ground state.", "Without a U, the gap in r²SCAN of a compound with moments on an open d shell can be several times too narrow."]}, "run_times": {"this_property": ["Our DFT code, r²SCAN single point with Bader charges (18 atoms, 144 k-points, spin-polarised): 15 s on 16 vCPUs (AMD EPYC)."]}}